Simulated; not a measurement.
{"formula": "La4MgPt", "space_group": "F-43m", "property": "relaxed structure and formation energy", "method": {"name": "r²SCAN", "program": "dft", "known_error": "On alloys and other crystals with few anions or none in our tests, it missed measured formation enthalpies by 0.05 eV per atom and volumes by 1.5% on average. Its competing phases and elements may have used any of our builds. Put on one zero, their energies agreed within 0.13 meV per atom in nine of ten, but about one magnetic run in fifty ended in another state."}, "notes": ["A learned potential took the relaxation's first steps, and DFT finished it. No distortion of lower symmetry was looked for, except any that an order of spins or orbitals brings, so the crystal may be unstable against one.", "The values with spin–orbit coupling rest on a further run, with no atom moved. All the others leave it out.", "The hull is built from a list of measured and predicted phases of these elements, in the same method. Most of those were relaxed by a learned potential and then loosely by DFT, which in a few left the potential's cell as it was.", "In our tests the cohesive energies of 22 transition metals missed by 0.4 eV per atom on average, and a compound carries its elements' errors in proportion.", "The states at the Fermi level are averaged over about 0.1 eV.", "A label such as La1 counts that element's sites, in the structure's order.", "The formation energy is relative to double hcp La, hcp Mg and fcc Pt.", "Our list of phases has no other structure of this formula, so none was compared."], "values": {"formation_energy_eV_per_atom": -0.523, "energy_above_hull_meV_per_atom": 0, "cohesive_energy_eV_per_atom": 4.38, "band_gap_eV": 0.0, "states_at_fermi_level_per_eV_per_atom": 0.98, "unenhanced_sommerfeld_coefficient_mJ_per_K2_per_mol_of_atoms": 2.3, "density_g_per_cm3": 6.7, "volume_Å3_per_atom": 31.99, "magnetic_order": "none", "formation_energy_with_spin_orbit_eV_per_atom": -0.517, "band_gap_with_spin_orbit_eV": 0.0, "states_at_fermi_level_with_spin_orbit_per_eV_per_atom": 0.97, "dimensions_of_bonding": 3, "is_polar": false, "nearest_neighbours_Å": {"La–Pt": 2.98, "Mg–Mg": 3.21, "La–Mg": 3.54}, "neighbours": {"La1": "3 Pt at 2.98 Å, 3 Mg at 3.70 Å and 9 La (3 at 3.72, 3 at 3.88 and 3 at 3.98 Å)", "La2": "2 Mg at 3.54 Å, 2 Pt at 3.72 Å and 10 La (2 at 3.72 and 8 at 3.84 Å)", "La3": "2 Pt at 3.01 Å (153° apart), 2 Mg at 3.72 Å and 10 La (4 at 3.84, 2 at 3.88 and 4 at 3.93 Å)", "Mg": "3 Mg at 3.21 Å and 9 La (3 at 3.54, 3 at 3.70 and 3 at 3.72 Å) [icosahedron]", "Pt": "9 La (3 at 2.98, 3 at 3.01 and 3 at 3.72 Å)"}, "lowest_mixture_of_other_formulas": [{"formula": "La23Mg4Pt7", "space_group": "P6_3mc", "share_of_atoms": 0.809, "formation_energy_eV_per_atom": -0.622, "structure_is_from": "the Materials Project"}, {"formula": "LaMg", "space_group": "Pm-3m", "share_of_atoms": 0.111, "formation_energy_eV_per_atom": -0.125, "structure_is_from": "the Materials Project"}, {"formula": "La4Mg", "space_group": "I4/mmm", "share_of_atoms": 0.079, "formation_energy_eV_per_atom": -0.065, "structure_is_from": "the Materials Project"}], "energy_above_that_mixture_meV_per_atom": 0}, "structure": {"cell": {"a": 14.536}, "sites": [["La", "16e", 0.0969, 0.0969, 0.0969], ["La", "24f", 0.3133, 0, 0], ["La", "24g", 0.5588, 0.25, 0.25], ["Mg", "16e", 0.328, 0.328, 0.328], ["Pt", "16e", 0.8925, 0.8925, 0.8925]], "relaxed_in": "r²SCAN", "before_relaxation": {"source": "a calculated one from the Alexandria database", "space_group": "F-43m", "cell": {"a": 14.516}, "sites": [["La", "16e", 0.098, 0.098, 0.098], ["La", "24f", 0.3136, 0, 0], ["La", "24g", 0.5588, 0.25, 0.25], ["Mg", "16e", 0.3288, 0.3288, 0.3288], ["Pt", "16e", 0.8928, 0.8928, 0.8928]]}}, "notes_on_the_results": {"notes": ["The relaxed crystal is itself among the listed phases, one built by analogy with a form of Nd₄MgPt.", "Weak moments appear on a coarse mesh of k-points, but the finest leaves only a net 0.34 μB in its cell of 24 atoms, which counts as a trace."]}, "run_times": {"relaxation_and_ground_state": ["The learned potential PET-MAD, first guess at the structure, which DFT may not use (24 atoms): 11 s on 4 vCPUs (AMD EPYC).", "r²SCAN single point, 2 runs (24 atoms): 42 s (4×4×4 k-mesh, light settings) and 74 s (16 k-points, spin-polarised) on 4 vCPUs (Intel Xeon).", "r²SCAN single point, 16 runs: from 20 s (24 atoms, 5×5×5 k-mesh) to 2.1 min (24 atoms, 5×5×5 k-mesh, spin-polarised) on 16 vCPUs, summing to 20 min.", "r²SCAN relaxation (24 atoms, 4×4×4 k-mesh, spin-polarised, 6 steps): 91 s on 16 vCPUs (AMD EPYC).", "r²SCAN single point with band energies (24 atoms, 4×4×4 k-mesh, bands at 32 k-points): 47 s on 16 vCPUs (AMD EPYC).", "r²SCAN single point with density of states (24 atoms, 3×3×3 k-mesh, 6×6×6 k-mesh for the density of states): 20 s on 16 vCPUs (AMD EPYC).", "r²SCAN+SOC single point with density of states (24 atoms, 3×3×3 k-mesh, 6×6×6 k-mesh for the density of states): 6.2 min on 16 vCPUs (AMD EPYC).", "Together these used 7.8 vCPU-hours."]}}